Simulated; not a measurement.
{"subject": "Diffusion of one Sb adatom on bare α-quartz SiO₂(0001), closed by siloxane bridges", "series": ["Adatoms on bare α-quartz SiO₂(0001), closed by siloxane bridges, in which the adatom changes", "Sb adatoms on bare faces of compounds and semiconductors, in which the substrate changes"], "substrate": "The cell has H₁₄O₇₇Si₃₅ and one adatom, in 12.88 × 12.88 Å at 120°, and is 23.4 Å high. The slab was cut from the bulk crystal, with five planes of Si. Its lowest layers are held at the bulk's places, and their cut bonds are capped with OH. Its top was annealed with the learned potential PET-MAD-S 1.6, and r²SCAN+rVV10 then chose among several forms. Its lattice constants are r²SCAN+rVV10's. Its highest filled level lies at its back. The clean slab was relaxed in each semilocal method, also from one random shake, which found nothing lower by over 0.02 eV.", "method": {"r²SCAN+rVV10": "Plane-wave PAW in the DFT code, with a cutoff of 570 eV (the middle of a smooth one), 2 × 2 k-points centred on Γ, Gaussian smearing of 0.01 eV extrapolated to zero, and a dipole correction. Spin is collinear, with a free moment. Each site and saddle is converged to 0.03 eV/Å on DFT's own forces, and each saddle's DFT curvature along its path is negative or nearly zero, unless a doubt says otherwise. Forces had an SCF tolerance of 1e-6 eV an atom, which is looser than the default. Each energy had the default, and the program's search for lower electronic states.", "rev-vdW-DF2": "Converged in the same way in the same cell, with a cutoff of 510 eV. r²SCAN+rVV10's points didn't give its barriers, so it had a search of its own, from those paths.", "PBEsol": "Converged in the same way in the same cell, with a cutoff of 510 eV. r²SCAN+rVV10's points didn't give its barriers, so it had a search of its own, from those paths.", "HSE06+D3(BJ)": "Single points on r²SCAN+rVV10's structures, at 510 eV, with the search for lower electronic states. D3 has its published weights, under which its coefficients can jump along a path, so the barriers are HSE06's without it. Only each route's highest saddle was repeated.", "search": "The learned potential PET-MAD-S v1.6.0 and then PET-OMat-S v1.0.0, corrected to this case's 416 r²SCAN+rVV10 points, proposed the structures. From 18 unlike places it found 22 sites and traced 41 paths between sites. Exchange with the surface's atoms isn't covered. Every energy here is DFT's, but which sites a saddle joins, and the stability of each point in other directions, rest on that corrected potential. Routes that stop at a minimum beneath the surface weren't sought.", "left_out": "The energies have no zero-point or thermal part, and no spin–orbit coupling. The cell is neutral, and the surface has no defects but those named."}, "known_errors": ["Against 87 measured barriers on flat faces, mostly of metals, r²SCAN+rVV10's median error is 26% (0.08 eV), more often too high than too low, which misses our mark of 20%. Between cases that share an adatom or a substrate and differ by over 0.1 eV, it has the right order in 169 of 186 pairs, with a mean error of 47% of the mean difference. The measurements have errors too, and those of different laboratories sometimes differ severalfold. Only 9 of them aren't on metals (Ge(001), Si(001), TiO2(110), graphene), and there the median error is 31% (0.09 eV), or 26% in PBEsol.", "Against 26 measured adsorption energies of metal atoms, nearly all on metals, r²SCAN+rVV10's median error is 26% (0.53 eV; always guessing the measured median gives 15%), and it binds too strongly in 21. That misses our mark of 10%.", "A harder search from other starts, begun on another potential, was made for 19 random cases of this sort (4 slower ones, on the less symmetric faces above all, had not ended, and may do worse). It changed 1 of 18 barriers by over 0.03 eV (+0.12 eV), and 3 more had a value in only one of the searches. Rearranged structures are only met by chance, and it met one over 0.1 eV below the usual search's lowest in 4 of those cases. In one its lowest site was 0.1 eV (3%) lower.", "Thicker or wider slabs of this sort weren't tried with an adatom."], "meanings": "An adsorption energy is from the clean slab and the free atom, and is negative where the atom binds. A barrier for hopping is the highest saddle on the lowest route that was found from the adatom's lowest site to a copy of it, less that site's energy. A structure counts as rearranged, and not as a site, if an atom of the slab has left its place, or if the adatom lies over 2 Å below where it would touch the slab from above (by covalent radii).", "energies_eV": {"adsorption energy": {"r²SCAN+rVV10": -0.138, "rev-vdW-DF2": -0.144, "PBEsol": -0.018, "HSE06+D3(BJ)": -0.249}}, "not_found": ["r²SCAN+rVV10 has no barrier for hopping in the easiest direction, as it didn't converge on the starting site.", "rev-vdW-DF2 has no barrier for hopping in the easiest direction, as it didn't converge on the starting site.", "PBEsol has no barrier for hopping in the easiest direction, as its search ended with no route whose site and highest saddle it had both matched to converged ones.", "r²SCAN+rVV10 has no barrier for hopping in any other direction, as it didn't converge on the starting site.", "rev-vdW-DF2 has no barrier for hopping in any other direction, as it didn't converge on the starting site."], "agreement_between_methods": ["The adsorption energy spans 0.231 eV among these 4 methods, or 168% of their mean size.", "They agree on the sign of each energy that more than one of them gives."], "sites_and_saddles_in_r²SCAN+rVV10": {"lowest site": {"nearest_neighbours_A": "1 O at 3.76, 1 O at 3.80, 1 O at 3.85, 1 O at 4.25, 1 O at 4.34, 2 Si at 4.61, 1 Si at 4.72, 1 Si at 4.74, 1 O at 4.75", "height_over_the_clean_slab's_outermost_atom_A": 3.19, "most_displaced_atom_of_the_slab": "O, by 0.01 Å", "adatom's_Bader_charge_e": 0.03, "adatom's_Hirshfeld_moment_muB": 2.88, "cell's_moment_muB": 3.0, "highest_filled_and_lowest_empty_level_at_the_sampled_k_points_from_the_vacuum_eV": {"r²SCAN+rVV10": [-5.7, -2.98], "HSE06+D3(BJ)": [-6.0, -2.98]}, "atoms_around_the_adatom_A": "Sb 0.00 0.00 0.00; O -1.47 0.50 -3.42; O 0.64 -1.97 -3.19; O 1.70 1.11 -3.27; O -0.28 2.81 -3.19; O -1.97 -2.08 -3.26"}, "other site 1": {"energy_over_the_lowest_site_eV": 0.019, "nearest_neighbours_A": "1 O at 3.60, 1 O at 4.21, 2 O at 4.24, 1 Si at 4.25, 1 Si at 4.29", "height_over_the_clean_slab's_outermost_atom_A": 3.35, "most_displaced_atom_of_the_slab": "O, by 0.02 Å", "adatom's_Bader_charge_e": 0.03, "adatom's_Hirshfeld_moment_muB": 2.89, "cell's_moment_muB": 3.0, "highest_filled_and_lowest_empty_level_at_the_sampled_k_points_from_the_vacuum_eV": {"r²SCAN+rVV10": [-5.77, -2.99]}, "atoms_around_the_adatom_A": "Sb 0.00 0.00 0.00; O 0.10 -0.11 -3.60; O 1.28 2.21 -3.35; O -2.39 -0.98 -3.36; O -1.33 2.10 -3.43; Si 0.01 1.45 -4.00; Si -0.94 -1.26 -3.99"}, "other site 2": {"energy_over_the_lowest_site_eV": 0.02, "nearest_neighbours_A": "1 O at 3.79, 1 O at 3.94, 1 O at 4.16, 1 Si at 4.19, 1 O at 4.35, 1 Si at 4.69", "height_over_the_clean_slab's_outermost_atom_A": 3.47, "most_displaced_atom_of_the_slab": "O, by 0.01 Å", "adatom's_Bader_charge_e": 0.02, "adatom's_Hirshfeld_moment_muB": 2.9, "cell's_moment_muB": 3.0, "highest_filled_and_lowest_empty_level_at_the_sampled_k_points_from_the_vacuum_eV": {"r²SCAN+rVV10": [-5.79, -2.99]}, "atoms_around_the_adatom_A": "Sb 0.00 0.00 0.00; O -0.68 1.10 -3.56; O 0.75 -1.10 -3.70; O 1.94 1.21 -3.47; Si 0.67 0.45 -4.11; O -1.74 -1.98 -3.47"}}, "in_the_other_searches": {"rev-vdW-DF2": {"lowest site": {"nearest_neighbours_A": "1 O at 3.80, 1 O at 3.82, 1 O at 3.84, 1 O at 4.30, 1 O at 4.42, 1 Si at 4.66, 1 Si at 4.68, 1 Si at 4.74, 1 O at 4.76, 1 Si at 4.79", "size_of_the_adatom's_moment_muB": 2.88}}, "PBEsol": {"lowest site": {"nearest_neighbours_A": "1 O at 4.02, 2 O at 4.12, 1 O at 4.45, 1 O at 4.62, 1 Si at 4.84, 1 Si at 4.88, 1 Si at 4.97", "size_of_the_adatom's_moment_muB": 2.91}}}, "clean_surface": {"band_edges_on_a_Γ_centred_3x3_mesh_from_the_vacuum_eV": {"r²SCAN+rVV10": [-8.75, -2.25], "HSE06+D3(BJ)": [-9.68, -1.99]}, "the_same_at_the_k_points_of_the_adatom's_runs,_which_can_miss_the_edges": {"r²SCAN+rVV10": [-8.75, -2.25], "HSE06+D3(BJ)": [-9.68, -1.99]}}, "free_atom": {"moment_muB": {"r²SCAN+rVV10": 3.0, "rev-vdW-DF2": 3.0, "PBEsol": 3.0, "HSE06+D3(BJ)": 3.0}}, "run_times": ["r²SCAN+rVV10 relaxation of a clean slab (126 atoms): 133 s on 16 vCPUs (AMD EPYC).", "search for sites and paths on the learned potential PET-MAD-S v1.6.0 (127 atoms): 836 s on 16 vCPUs (AMD EPYC).", "r²SCAN+rVV10 single points that steer the search in the DFT code, 42 runs (127 atoms): 156 to 1,072 s each on 16 vCPUs (AMD EPYC, AMD EPYC 9755, Intel Xeon, Intel Xeon 6975P-C, Intel Xeon Platinum 8488C).", "search for sites and paths on the learned potential PET-OMat-S v1.0.0, corrected to the DFT points so far, 42 runs (127 atoms): 678 to 11,290 s each on 16 vCPUs (AMD EPYC, Intel Xeon).", "r²SCAN+rVV10 points that settle a minimum, and its search for lower states, in the DFT code, 10 runs (127 atoms): 759 to 7,629 s each on 16 vCPUs (AMD EPYC, Intel Xeon, Intel Xeon 6975P-C, Intel Xeon Platinum 8488C).", "r²SCAN+rVV10 points that settle a saddle, and its search for lower states, in the DFT code, 33 runs (127 atoms): 238 to 8,308 s each on 16 vCPUs (AMD EPYC, AMD EPYC 9755, Intel Xeon, Intel Xeon 6975P-C).", "r²SCAN+rVV10 single point of a clean slab, with the search for lower states, in the DFT code (126 atoms): 94 s on 16 vCPUs (AMD EPYC).", "r²SCAN+rVV10 states of a free atom in the DFT code (1 atoms): 58 s on 8 vCPUs (AMD EPYC).", "r²SCAN+rVV10 single point of a clean slab, for its band edges, in the DFT code (126 atoms): 9 s on one H200.", "rev-vdW-DF2 relaxation of a clean slab, 2 runs (126 atoms): 51 to 111 s each on 16 vCPUs (AMD EPYC).", "rev-vdW-DF2 single point of a clean slab, with the search for lower states, in the DFT code (126 atoms): 117 s on 16 vCPUs (AMD EPYC).", "rev-vdW-DF2 states of a free atom in the DFT code (1 atoms): 109 s on 8 vCPUs (Intel Xeon).", "rev-vdW-DF2 points that settle a minimum, and its search for lower states, in the DFT code, 3 runs (127 atoms): 654 to 1,021 s each on 16 vCPUs (AMD EPYC 9755, Intel Xeon 6975P-C).", "rev-vdW-DF2 single points that steer the search in the DFT code, 19 runs (127 atoms): 122 to 258 s each on 16 vCPUs (AMD EPYC 9755, Intel Xeon 6975P-C, Intel Xeon Platinum 8488C).", "rev-vdW-DF2 points that settle a saddle, and its search for lower states, in the DFT code, 11 runs (127 atoms): 298 to 2,998 s each on 16 vCPUs (AMD EPYC 9755, Intel Xeon 6975P-C).", "rev-vdW-DF2 single points that steer the search in the DFT code, 50 runs (127 atoms): 12 to 29 s each on one H100.", "rev-vdW-DF2 points that settle a minimum, and its search for lower states, in the DFT code, 9 runs (127 atoms): 70 to 117 s each on one H100.", "rev-vdW-DF2 points that settle a saddle, and its search for lower states, in the DFT code, 39 runs (127 atoms): 34 to 207 s each on one H100.", "PBEsol relaxation of a clean slab, 2 runs (126 atoms): 35 to 86 s each on 16 vCPUs (AMD EPYC).", "PBEsol single point of a clean slab, with the search for lower states, in the DFT code (126 atoms): 106 s on 16 vCPUs (AMD EPYC).", "PBEsol states of a free atom in the DFT code (1 atoms): 46 s on 8 vCPUs (Intel Xeon).", "PBEsol points that settle a minimum, and its search for lower states, in the DFT code, 3 runs (127 atoms): 456 to 1,330 s each on 16 vCPUs (AMD EPYC 9755, Intel Xeon 6975P-C).", "PBEsol single points that steer the search in the DFT code, 24 runs (127 atoms): 90 to 290 s each on 16 vCPUs (AMD EPYC 9755, Intel Xeon 6975P-C, Intel Xeon Platinum 8375C).", "PBEsol points that settle a saddle, and its search for lower states, in the DFT code, 11 runs (127 atoms): 263 to 3,219 s each on 16 vCPUs (AMD EPYC 9755, Intel Xeon 6975P-C, Intel Xeon Platinum 8259CL).", "PBEsol single points that steer the search in the DFT code, 61 runs (127 atoms): 12 to 42 s each on one H100.", "PBEsol points that settle a minimum, and its search for lower states, in the DFT code, 14 runs (127 atoms): 77 to 150 s each on one H100.", "PBEsol points that settle a saddle, and its search for lower states, in the DFT code, 48 runs (127 atoms): 36 to 181 s each on one H100.", "HSE06+D3(BJ) single point of a clean slab, with the search for lower states, in the DFT code (126 atoms): 33 s on one H200.", "HSE06+D3(BJ) states of a free atom in the DFT code (1 atoms): 38 s on 8 vCPUs (Intel Xeon).", "HSE06+D3(BJ) single point of a clean slab, for its band edges, in the DFT code (126 atoms): 13 s on one H100.", "HSE06+D3(BJ) single points, with the search for lower states, in the DFT code (127 atoms): 58 s on one H100."]}